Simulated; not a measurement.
{"property": "hyperfine couplings of a paramagnetic defect, as ESR and ENDOR would see them", "host": "α-quartz SiO₂", "formula": "SiO2", "defect": "Hg on a site of Si", "symbol": "Hg_Si", "charge": 1, "spin_S": "3/2", "method": "Every coupling is calculated by DFT, and not measured, in the plane-wave PAW program VASP 6.6.1 (a patched build), with the tensors as in Szász, Hornos, Marsman and Gali (Phys. Rev. B 88, 075202). Each is under its method's name: the screened hybrid HSE06; DD-PBE0, an unscreened hybrid with a share of 1/ε∞ = 0.417 of exact exchange (with ε∞ from r²SCAN in our DFT code); the meta-GGA r²SCAN; or the GGA PBEsol. With less exact exchange a trapped carrier tends to spread further. The cell has 144 sites, on r²SCAN's lattice from our DFT code, with the Γ point alone, a cutoff of 400 eV and the PAW files Hg, O and Si_GW. The starting structure and the spin came from an earlier search over sites, shapes and spins, in r²SCAN and HSE06 in our DFT code. HSE06 relaxed it at that spin, aiming at forces under 0.05 eV/Å. Each method was then made self-consistent at that one structure and spin, from HSE06's orbitals. The contact term includes VASP's perturbative term for the core's polarisation at O, which VASP finds with a GGA's potential in every method. It leaves out the frozen core's polarisation at Hg and Si. No zero-field splitting is given, since this method can't give one for spins on heavier atoms or on separate anions. The calculation is scalar-relativistic, with no spin–orbit coupling, and so has no g shift and no orbital term. It has no vibrations either. Nuclear spins, moments and abundances are from EasySpin's table, after Stone (IAEA INDC(NDS)-0658 and 0650).", "lab_check": "For nuclei other than transition-metal guests' own, the method passed its check against 73 measured couplings of 45 centres: HSE06's median error in a coupling's size was 7%, with 65 within 30%. DD-PBE0's was 7%, r²SCAN's 10% and PBEsol's 19%. HSE06's median error in 16 measured quadrupole couplings' sizes was 8%, and 58 of 71 centres had the point group of their source's model. Signs weren't checked, and many of the measured values were read from abstracts or from others' tables. Another 8 measured centres have no finished calculation.", "known_error": "In tests in HSE06 on a few centres, the largest coupling of the atom with the most spin changed by up to 7% in a cell twice as large (5 centres, in SiC, AlN, Si₃N₄ and HfO₂), by up to 3% with a higher cutoff and finer grids (9 centres), and by under 1% when relaxed further (10). In the first two of those tests, weaker couplings changed by up to 11% and 6%. All of those were at the Γ point. For five more centres in smaller cells of InGaZnO₄, In₂O₃ and ZnO, three of them at a mean-value point, the higher cutoff and finer grids changed none by over 4%. In narrower gaps the spin reaches further, and the errors are larger: for Se⁺ in Si, in PBEsol, 512 sites on a mesh changed the nearest Si's coupling by about 20%, and a weaker one by over a factor of two. Each PAW file was tested on a few small radicals or free ions, against all-electron X2C in PySCF in the same functional, with the coupling's operator by our own code. Each isotope below has VASP's error in a for the worst test with s-like spin, and for the worst with pure p or d spin, whose a comes from polarisation alone, where there was such a test. Those errors are percentages of the all-electron HSE06 value, and a positive one lies on the side away from zero. With p or d spin, much of r²SCAN's and PBEsol's difference from HSE06 in a is this error in the core's treatment, so b and the atoms' spins compare the functionals more fairly. The field gradients weren't tested in that way. Quadrupole couplings of B, Zn, Ga, Ge and In may be somewhat off. Searching 47 defects again, with three times the random moves, found a state that was over 0.1 eV lower at 5 of their 154 stable charges (3%), all in oxides.", "definitions": "Couplings are for H = S·A·I, with the state's whole spin S, and include the sign of the isotope's magnetic moment. The isotropic part a is the contact term. The axial part b is half of the dipolar principal value of largest size, so an axial tensor has a + 2b along its axis and a − b across it. At g = 2, 28.0 MHz splits a line by 1 mT. Vzz is the electric field gradient's principal value of largest size, and η is |Vxx − Vyy|/|Vzz|. In the methods other than HSE06, b and Vzz are from the principal values whose axes lie nearest to HSE06's. An atom's spin is the net spin, in electrons, of all the space that is nearer to it than to any other atom, so a vacancy's is shared among its neighbours. The parts by angular momentum are those within its PAW sphere, which misses much of a diffuse orbital and can take in some of a neighbour's. Places are in Å from the defect's middle. They and the axes are in the Cartesian frame of the primitive cell below. A small v is a vacancy.", "notes": ["The search met a lower state, at this charge or another, in which the host had rearranged further or another defect had formed. That state wasn't taken as a start.", "Another state, with Sz = 1/2, was relaxed too, and in HSE06 lies 0.01 eV above this one, which is too close to tell which is the ground state. That one has opposed spins, and so is a mixture of spin states, whose own energies usually lie further apart.", "The a of Hg is rough here, as it leaves out the core's polarisation. VASP's term for that is 26% of it in HSE06, 15% of it in DD-PBE0, 73% of it in r²SCAN and 13% of it in PBEsol."], "structure_in_HSE06": {"in_words": "One Hg lies between the sites, with 3 O at 1.93 to 2.49 Å. A 4-fold site of Si is empty, 1.02 Å from the Hg.", "atoms_as_element_x_y_z_spin": ["Hg 0.24 0.45 -0.03 0.09", "O -0.33 -1.67 -1.19 0.88", "O -1.23 -1.04 1.45 0.92", "O 1.89 -0.48 0.38 0.12", "O -1.53 1.18 -0.51 0.73"]}, "spin_on_all_atoms_by_element": {"HSE06": {"Hg": 0.09, "O": 2.93, "Si": -0.02}, "DD-PBE0": {"Hg": 0.06, "O": 2.96, "Si": -0.02}, "r²SCAN": {"Hg": 0.11, "O": 2.91, "Si": -0.03}, "PBEsol": {"Hg": 0.15, "O": 2.86, "Si": -0.01}}, "isotopes": {"¹⁹⁹Hg": {"I": "1/2", "γ/2π_MHz/T": 7.712, "natural_abundance_percent": 16.87, "tests_on_radicals": {"with s-like spin": {"all_electron_a_in_HSE06_MHz": 6331, "VASP's_error_percent": {"HSE06": 7, "r²SCAN": 8, "PBEsol": 13}}, "VASP's_error_in_b_in_HSE06_percent": 9}}, "¹⁷O": {"I": "5/2", "γ/2π_MHz/T": -5.774, "Q_barn": -0.0256, "natural_abundance_percent": 0.038, "tests_on_radicals": {"with s-like spin": {"all_electron_a_in_HSE06_MHz": -275, "VASP's_error_percent": {"HSE06": 3, "r²SCAN": 15, "PBEsol": 6}}, "with pure p spin": {"all_electron_a_in_HSE06_MHz": -58.8, "VASP's_error_percent": {"HSE06": 5, "r²SCAN": 69, "PBEsol": 19}}, "VASP's_error_in_b_in_HSE06_percent": 2}}, "²⁹Si": {"I": "1/2", "γ/2π_MHz/T": -8.465, "natural_abundance_percent": 4.6832, "tests_on_radicals": {"with s-like spin": {"all_electron_a_in_HSE06_MHz": -416, "VASP's_error_percent": {"HSE06": 1, "r²SCAN": -5, "PBEsol": 2}}, "with pure p spin": {"all_electron_a_in_HSE06_MHz": -145, "VASP's_error_percent": {"HSE06": 3, "r²SCAN": -15, "PBEsol": 8}}, "VASP's_error_in_b_in_HSE06_percent": -1}}}, "about_the_shells": "No symmetry was imposed on the runs. The approximate point group has those of the crystal's operations that keep the nearby atoms within 0.07 Å (0.2 Å in a flexible network, if its bonds match), and the main spins and their couplings within 15%, in HSE06 or on a mesh if one was run. Spins and tensors are averaged over it, since the supercell and its k-point often have less symmetry than the defect. Where they split like nuclei by more than that, the group found is too low. A shell is the nuclei of one element that lie about as far from the defect's middle and whose principal values match within about 5% of the largest, by symmetry or by chance. Its values are their mean, and its place, neighbours and axis are those of one of them. Only the defect's own atoms, those with the most spin and the most strongly coupled are given, and none that lies nearly as close to the defect's image in the next cell. The values are for one frozen structure, whose spin can be gathered on fewer atoms than ESR finds. A real centre that hops or tunnels between like distortions shows their average, and one on another of the host's sites may differ.", "approximate_point_group": "C1", "shells": [{"nucleus": "¹⁹⁹Hg", "count": 1, "role": "the defect's own", "place_Å": "0.24 0.45 -0.03", "from_the_nearest_atom_with_the_most_spin_Å": 2.49, "neighbours": "2 O at 1.93 to 1.98 Å", "spin_on_each_atom": {"HSE06": 0.088, "DD-PBE0": 0.058, "r²SCAN": 0.113, "PBEsol": 0.153}, "spin_in_its_sphere_in_HSE06": {"s": -0.013, "p": -0.008, "d": 0.098}, "isotropic_a_MHz": {"HSE06": -267, "DD-PBE0": -332, "r²SCAN": -106, "PBEsol": 583}, "axial_b_MHz": {"HSE06": -19.0, "DD-PBE0": -14.4, "r²SCAN": -21.7, "PBEsol": -22.1}, "principal_values_in_HSE06_MHz": [-305, -258, -238], "axis_of_b_in_HSE06": "-0.43 -0.26 0.87"}, {"nucleus": "¹⁷O", "count": 2, "role": "the one with the most spin in HSE06", "place_Å": "-1.23 -1.04 1.45", "neighbours": "1 Si at 1.67 Å", "spin_on_each_atom": {"HSE06": 0.899, "DD-PBE0": 0.931, "r²SCAN": 0.864, "PBEsol": 0.806}, "spin_in_its_sphere_in_HSE06": {"s": 0.012, "p": 0.71}, "isotropic_a_MHz": {"HSE06": -14.4, "DD-PBE0": -18.2, "r²SCAN": -32.2, "PBEsol": -9.42}, "core's_part_of_a_in_HSE06_MHz": 37.2, "axial_b_MHz": {"HSE06": -43.5, "DD-PBE0": -45.0, "r²SCAN": -41.5, "PBEsol": -26.1}, "principal_values_in_HSE06_MHz": [-101, 29.8, 28.4], "axis_of_b_in_HSE06": "0.22 0.53 0.82", "quadrupole_coupling_eQVzz/h_MHz": {"HSE06": -15.2, "DD-PBE0": -15.8, "r²SCAN": -14.3, "PBEsol": -8.22}, "η_in_HSE06": 0.49}, {"nucleus": "¹⁷O", "count": 1, "place_Å": "-1.53 1.18 -0.51", "from_the_nearest_atom_with_the_most_spin_Å": 2.99, "neighbours": "1 Si at 1.69 Å and 1 Hg at 1.98 Å", "spin_on_each_atom": {"HSE06": 0.729, "DD-PBE0": 0.86, "r²SCAN": 0.56, "PBEsol": 0.423}, "spin_in_its_sphere_in_HSE06": {"s": 0.011, "p": 0.604}, "isotropic_a_MHz": {"HSE06": -15.7, "DD-PBE0": -22.5, "r²SCAN": -21.8, "PBEsol": -3.79}, "core's_part_of_a_in_HSE06_MHz": 32.5, "axial_b_MHz": {"HSE06": -37.7, "DD-PBE0": -43.7, "r²SCAN": -28.9, "PBEsol": -19.6}, "principal_values_in_HSE06_MHz": [-91.1, 23.1, 21.0], "axis_of_b_in_HSE06": "0.14 0.95 0.26", "quadrupole_coupling_eQVzz/h_MHz": {"HSE06": -10.3, "DD-PBE0": -13.2, "r²SCAN": -6.41, "PBEsol": -0.45}, "η_in_HSE06": 0.78}, {"nucleus": "¹⁷O", "count": 1, "place_Å": "1.89 -0.48 0.38", "from_the_nearest_atom_with_the_most_spin_Å": 2.97, "neighbours": "1 Si at 1.62 Å and 1 Hg at 1.93 Å", "spin_on_each_atom": {"HSE06": 0.12, "DD-PBE0": 0.049, "r²SCAN": 0.203, "PBEsol": 0.206}, "spin_in_its_sphere_in_HSE06": {"s": 0.003, "p": 0.107}, "isotropic_a_MHz": {"HSE06": -5.52, "DD-PBE0": -4.88, "r²SCAN": -8.83, "PBEsol": -1.91}, "core's_part_of_a_in_HSE06_MHz": 5.88, "axial_b_MHz": {"HSE06": -6.32, "DD-PBE0": -2.99, "r²SCAN": -10.0, "PBEsol": -8.65}, "principal_values_in_HSE06_MHz": [-18.2, 1.62, -0.04], "axis_of_b_in_HSE06": "0.71 0.67 0.24", "quadrupole_coupling_eQVzz/h_MHz": {"HSE06": -6.6, "DD-PBE0": -7.32, "r²SCAN": -5.44, "PBEsol": -5.75}, "η_in_HSE06": 0.2}, {"nucleus": "²⁹Si", "count": 1, "place_Å": "-2.81 -0.76 1.91", "from_the_nearest_atom_with_the_most_spin_Å": 1.67, "neighbours": "4 O at 1.59 to 1.67 Å", "spin_on_each_atom": {"HSE06": -0.005, "DD-PBE0": -0.004, "r²SCAN": -0.008, "PBEsol": -0.006}, "spin_in_its_sphere_in_HSE06": {"s": -0.005, "p": -0.009, "d": 0.003}, "isotropic_a_MHz": {"HSE06": 13.2, "DD-PBE0": 13.6, "r²SCAN": 13.8, "PBEsol": 12.8}, "axial_b_MHz": {"HSE06": -0.36, "DD-PBE0": -0.3, "r²SCAN": -0.32, "PBEsol": -0.41}, "principal_values_in_HSE06_MHz": [13.7, 13.4, 12.5], "axis_of_b_in_HSE06": "0.96 -0.11 -0.27"}, {"nucleus": "²⁹Si", "count": 1, "place_Å": "0.79 -2.76 -1.79", "from_the_nearest_atom_with_the_most_spin_Å": 1.67, "neighbours": "4 O at 1.60 to 1.67 Å", "spin_on_each_atom": {"HSE06": -0.001, "DD-PBE0": -0.001, "r²SCAN": -0.004, "PBEsol": -0.002}, "spin_in_its_sphere_in_HSE06": {"s": -0.004, "p": -0.007, "d": 0.003}, "isotropic_a_MHz": {"HSE06": 11.1, "DD-PBE0": 11.8, "r²SCAN": 11.3, "PBEsol": 10.7}, "axial_b_MHz": {"HSE06": -0.33, "DD-PBE0": -0.27, "r²SCAN": -0.3, "PBEsol": -0.43}, "principal_values_in_HSE06_MHz": [11.7, 11.1, 10.4]}, {"nucleus": "¹⁷O", "count": 1, "place_Å": "-0.16 -3.88 -2.45", "from_the_nearest_atom_with_the_most_spin_Å": 2.54, "neighbours": "2 Si at 1.60 to 1.62 Å", "spin_on_each_atom": {"HSE06": 0.032, "DD-PBE0": 0.023, "r²SCAN": 0.044, "PBEsol": 0.059}, "spin_in_its_sphere_in_HSE06": {"s": 0.002, "p": 0.028}, "isotropic_a_MHz": {"HSE06": -6.19, "DD-PBE0": -5.61, "r²SCAN": -7.69, "PBEsol": -5.77}, "core's_part_of_a_in_HSE06_MHz": 1.46, "axial_b_MHz": {"HSE06": -1.99, "DD-PBE0": -1.51, "r²SCAN": -2.62, "PBEsol": -3.04}, "principal_values_in_HSE06_MHz": [-10.2, -4.23, -4.16], "axis_of_b_in_HSE06": "-0.55 0.80 0.25", "quadrupole_coupling_eQVzz/h_MHz": {"HSE06": -5.26, "DD-PBE0": -5.4, "r²SCAN": -4.93, "PBEsol": -4.72}, "η_in_HSE06": 0.28}, {"nucleus": "²⁹Si", "count": 1, "place_Å": "-2.09 1.78 -1.99", "from_the_nearest_atom_with_the_most_spin_Å": 3.96, "neighbours": "4 O at 1.59 to 1.69 Å", "spin_on_each_atom": {"HSE06": -0.012, "DD-PBE0": -0.012, "r²SCAN": -0.011, "PBEsol": -0.006}, "spin_in_its_sphere_in_HSE06": {"s": -0.003, "p": -0.009, "d": -0.003}, "isotropic_a_MHz": {"HSE06": 9.54, "DD-PBE0": 10.6, "r²SCAN": 8.72, "PBEsol": 6.64}, "axial_b_MHz": {"HSE06": -0.29, "DD-PBE0": -0.31, "r²SCAN": -0.19, "PBEsol": -0.22}, "principal_values_in_HSE06_MHz": [10.1, 9.58, 8.96]}], "agreement_between_methods": {"about": "Each is against HSE06. The overlap is 1 − Σ|s − s′|/Σ(|s| + |s′|) over all atoms, and is 1 where their spins are the same. The counts and the mean are over the shells above that have a principal value of 5 MHz or more in HSE06, and the mean is of the changes' sizes, in the principal value whose axis lies nearest to that of HSE06's largest.", "DD-PBE0": {"overlap_of_the_atoms'_spins": 0.93, "shells_with_the_same_sign_of_a": "8 of 8", "same_strongest_shell": true, "mean_change_in_the_largest_principal_value_percent": 15}, "r²SCAN": {"overlap_of_the_atoms'_spins": 0.92, "shells_with_the_same_sign_of_a": "8 of 8", "same_strongest_shell": true, "mean_change_in_the_largest_principal_value_percent": 22}, "PBEsol": {"overlap_of_the_atoms'_spins": 0.84, "shells_with_the_same_sign_of_a": "7 of 8", "same_strongest_shell": true, "mean_change_in_the_largest_principal_value_percent": 53}}, "host_crystal": {"space_group": "P3_221", "primitive_cell_Å": ["4.9192 0.0000 0.0000", "-2.4596 4.2602 0.0000", "0.0000 0.0000 5.4160"], "supercell_matrix": [[-2, 1, 0], [-2, -3, 0], [2, 1, 2]], "nearest_image_Å": 13}, "run_times": ["a rough start in PBEsol or PBEsol+U, an HSE06 relaxation, and the couplings in HSE06 and then in the three other methods, in VASP (144 atoms): 15,354 s on 16 vCPUs (AMD EPYC).", "a rough start in PBEsol or PBEsol+U and an HSE06 relaxation of the other state, in VASP (144 atoms): 23,538 s on 16 vCPUs (Intel Xeon)."]}